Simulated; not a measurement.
{"formula": "Ca2Ir4GaGe3", "space_group": "P-4m2", "property": "plasma frequency and Fermi velocity", "method": {"name": "r²SCAN", "program": "The DFT code and BoltzTraP2 26.3.1", "known_error": "In our tests on 28 metals, its plasma frequencies missed the measured ones by 13% in the median and were mostly too high, most of all in the magnets Fe and FeSn, at 1.7 and 2.6 times the measured."}, "notes": ["BoltzTraP2 interpolated the bands from 126 irreducible k-points. The sums over the Fermi surface are at 300 K, without spin–orbit coupling. The plasma frequency is Drude's, unscreened. All electrons are taken to have one mean free path λ, which isn't calculated. Correlations that make electrons heavier are left out."], "structure": {"cell": {"a": 4.175, "c": 10.286}, "sites": [["Ca", "2g", 0, 0.5, 0.2473], ["Ir", "1a", 0, 0, 0], ["Ir", "1b", 0.5, 0.5, 0], ["Ir", "2g", 0, 0.5, 0.633], ["Ga", "1c", 0.5, 0.5, 0.5], ["Ge", "1d", 0, 0, 0.5], ["Ge", "2g", 0, 0.5, 0.8717]], "relaxed_in": "r²SCAN", "starting_structure": "a calculated one from the Alexandria database"}, "values": {"plasma_frequency_eV": 3.98, "rms_fermi_velocity_1e5_m_per_s": 5.3, "resistivity_times_mean_free_path_1e-16_ohm_m2": 17.2, "lowest_plasma_frequency_eV": 2.86, "highest_plasma_frequency_eV": 4.44, "resistivity_times_mean_free_path_along_best_axis_1e-16_ohm_m2": 14.0, "resistivity_times_mean_free_path_along_worst_axis_1e-16_ohm_m2": 31.6}, "ground_state": {"method": "r²SCAN", "program": "dft", "energy_above_hull_meV_per_atom": 18, "magnetic_order": "none"}, "notes_on_the_results": {"notes": ["The plasma frequency is 4.44 eV in the ab plane and 2.86 along c, with a root mean square of 3.98. On their own k-mesh, these sums have 0.39 states per eV and atom at the Fermi level.", "The resistivity times λ is 14.0 × 10⁻¹⁶ Ω m² in the ab plane and 31.6 along c, with a harmonic mean of 17.2."]}, "run_times": {"this_property": ["r²SCAN single point with band energies (10 atoms, 256 k-points, bands at 50 k-points): 21 s on 4 vCPUs (AMD EPYC).", "r²SCAN single point with band energies, 2 runs (10 atoms, 256 k-points): 17 s (bands at 126 k-points) and 33 s (bands at 320 k-points) on 16 vCPUs (AMD EPYC).", "BoltzTraP2, band interpolation and Boltzmann transport, 2 runs (10 atoms, 9 bands): 5 s (50 irreducible k-points) and 5 s (126 irreducible k-points) on 4 vCPUs (AMD EPYC).", "Together these used 15 vCPU-minutes."]}}